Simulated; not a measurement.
{"formula": "LaS2", "space_group": "Pnma", "property": "Seebeck coefficient against doping and temperature", "of": {"carriers": "holes"}, "method": {"name": "Boltzmann equation at a constant relaxation time, on HSE06's bands with spin–orbit coupling, as our own script fitted them to its levels and r²SCAN's", "program": "The DFT code and BoltzTraP2 26.3.1", "known_error": "In our tests on 16 doped crystals with gaps under 1 eV in r²SCAN, it missed 66 measured coefficients by 20 μV/K in the median, and nine in ten by under 70. Our checks add no k-points between the lines that a note describes, so a value can occasionally be off by several times what they show, above all where many bands cross near an edge, as in a supercell."}, "notes": ["Each mass is that of one parabolic band with as many holes and the same conductivity or Seebeck coefficient.", "While one sign of carrier conducts, the coefficient depends on how the relaxation time changes with energy, and not on its length. The second set of values has scattering in proportion to the density of states, which in doped crystals missed measurements by more, nearly always falling short, and sometimes had the wrong sign.", "The highest power factor is sought among the dopings of 10¹⁷ to 10²¹ per cm³ that give the coefficient the carriers' own sign, and leave the Fermi level within 0.5 eV of the gap.", "Doping only moves the Fermi level in the static crystal's bands, which is crude at 10²¹ per cm³. Phonon drag and polarons are left out, and whether the crystal can be so doped or so heated isn't calculated."], "caution": "Some of these results are doubtful; see the notes after them.", "structure": {"cell": {"a": 8.183, "b": 16.423, "c": 4.165}, "sites": [["La", "8d", 0.13, 0.1117, 0.216], ["S", "4c", 0.0995, 0.25, 0.6592], ["S", "4c", 0.3939, 0.25, 0.143], ["S", "8d", 0.1255, 0.5672, 0.2378]], "relaxed_in": "r²SCAN", "starting_structure": "a measured one from the Crystallography Open Database"}, "values": {"net_doping_per_cm3": [1e+18, 1e+19, 1e+20, 1e+21], "seebeck_coefficient_microvolt_per_K": {"300 K": [592, 394, 198, 45], "600 K": [660, 462, 264, 80], "900 K": [693, 498, 300, 106]}, "seebeck_coefficient_with_scattering_by_density_of_states_microvolt_per_K": {"300 K": [584, 386, 192, 35], "600 K": [647, 448, 250, 64], "900 K": [656, 481, 284, 91]}, "seebeck_coefficient_by_axis_microvolt_per_K": {"a": {"300 K": [591, 393, 196, 43], "600 K": [658, 460, 263, 73], "900 K": [689, 492, 294, 94]}, "b": {"300 K": [555, 357, 162, 43], "600 K": [630, 432, 237, 90], "900 K": [650, 488, 294, 135]}, "c": {"300 K": [597, 399, 202, 48], "600 K": [664, 466, 268, 90], "900 K": [702, 506, 309, 122]}}, "conductivity_over_relaxation_time_1e18_per_ohm_m_s": {"300 K": [0.035, 0.35, 3.4, 33], "600 K": [0.033, 0.33, 3.3, 32], "900 K": [0.032, 0.32, 3.2, 30]}, "conductivity_over_relaxation_time_by_axis_1e18_per_ohm_m_s": {"a": {"300 K": [0.064, 0.64, 6.3, 61], "600 K": [0.061, 0.61, 6.0, 56], "900 K": [0.057, 0.57, 5.7, 51]}, "b": {"300 K": [0.0026, 0.026, 0.23, 1.3], "600 K": [0.0019, 0.019, 0.18, 1.3], "900 K": [0.0017, 0.016, 0.16, 1.4]}, "c": {"300 K": [0.039, 0.39, 3.8, 37], "600 K": [0.038, 0.38, 3.8, 37], "900 K": [0.037, 0.37, 3.7, 37]}}, "undoped_seebeck_coefficient_microvolt_per_K": {"600 K": -351, "900 K": -239}, "undoped_seebeck_coefficient_with_scattering_by_density_of_states_microvolt_per_K": {"600 K": -1033, "900 K": -696}, "undoped_seebeck_coefficient_by_axis_microvolt_per_K": {"a": {"600 K": -106, "900 K": -73}, "b": {"600 K": -1092, "900 K": -767}, "c": {"600 K": -331, "900 K": -215}}, "undoped_conductivity_over_relaxation_time_1e18_per_ohm_m_s": {"600 K": 2.4e-05, "900 K": 0.0027}, "undoped_conductivity_over_relaxation_time_by_axis_1e18_per_ohm_m_s": {"a": {"600 K": 3.3e-05, "900 K": 0.0037}, "b": {"600 K": 1.2e-05, "900 K": 0.0013}, "c": {"600 K": 2.6e-05, "900 K": 0.003}}, "undoped_carriers_of_each_sign_per_cm3": {"600 K": 230000000000000.0, "900 K": 2.7e+16}, "fermi_level_below_the_valence_band_top_eV": {"300 K": [-0.12, -0.06, 0.01, 0.18], "600 K": [-0.29, -0.17, -0.04, 0.17], "900 K": [-0.47, -0.29, -0.1, 0.16]}, "conductivity_mass_in_electron_masses": {"300 K": [0.8, 0.8, 0.82, 0.85], "600 K": [0.84, 0.84, 0.85, 0.89], "900 K": [0.88, 0.88, 0.88, 0.95]}, "seebeck_mass_in_electron_masses": {"300 K": [2.2, 2.1, 2.0, 1.5], "600 K": [1.8, 1.8, 1.8, 1.4], "900 K": [1.6, 1.6, 1.6, 1.3]}, "highest_power_factor_over_relaxation_time_1e10_W_per_m_K2_s": {"300 K": 14, "600 K": 30, "900 K": 41}, "doping_at_that_power_factor_per_cm3": {"300 K": 1e+20, "600 K": 3e+20, "900 K": 4e+20}, "seebeck_coefficient_at_that_power_factor_microvolt_per_K": {"300 K": 166, "600 K": 163, "900 K": 172}, "gap_of_these_bands_eV": 1.3}, "ground_state": {"method": "r²SCAN", "program": "dft", "energy_above_hull_meV_per_atom": 0, "magnetic_order": "none"}, "notes_on_the_results": {"notes": ["The bands are r²SCAN's, corrected by a fit to HSE06's own levels at 35 k-points. Near the edges the fit misses a point that is left out of it by about 3 meV, on average.", "The bands have a gap of 1.30 eV, against a gap of 0.92 eV in r²SCAN with spin–orbit coupling. HSE06 places f bands only roughly, so these results would be unreliable if the narrow f bands of La lay near a band edge, which this calculation doesn't tell.", "The sums count the calculated bands' states within 1.2 eV of the band edges, with BoltzTraP2's limit on the Fermi function's argument (fd._FD_XMAX) set to 60. For the second set, our script finds the mean squared velocity at each energy in bins of 0.005 meV, on up to eight randomly shifted k-meshes.", "BoltzTraP2 interpolated the bands from 741 k-points that symmetry leaves distinct, and misses further points near the edges by about 3 meV. The crystal's lattice planes lie up to 16.4 Å apart, so each k-point near a band edge was put on a line of 16 across the zone, at right angles to those planes. As a check, the sums were repeated with lines of half as many, and with a Fourier series that is smoother from one line to the next, each time with other random shifts. That changes the given tables of Seebeck coefficients and conductivities by 4% or less, with a coefficient's size taken as at least 86 μV/K and at most 500.", "At 900 K and light doping, the undoped crystal's own electrons and holes shrink the second set's values. Those values then hang on the gap.", "The undoped values hang on the gap, and the coefficient above all on the assumption that electrons and holes have the same relaxation time. At 600 and 900 K they hold only for a perfect crystal, since a real one's defects can outnumber so few carriers. At 300 K so few carriers cross the gap that they aren't given.", "The values without an axis are for grains of all orientations side by side. It can conduct under 5% as well along b as it does at best, so the coefficient there is of little use, and a few carriers of the other sign can set it.", "The remaining notes are on the crystal's structure and ground state.", "At its size, the gap in r²SCAN is typically 20 to 40% too narrow, by our tests, and can be under half the real one."]}, "run_times": {"this_property": ["r²SCAN+SOC single point with band energies, 9 runs (24 atoms, 36 k-points): from 21 s (bands at 5 k-points) to 3.5 min (bands at 55 k-points) on 16 vCPUs, summing to 11 min.", "Gaussian-process model of a hybrid's correction to the bands, 3 runs: 2 s each on 4 vCPUs (AMD EPYC), summing to 6 s.", "HSE06+SOC single point with band energies, 3 runs (24 atoms, 8 k-points, light settings): from 4.8 min (bands at 12 k-points) to 5.3 min (bands at 9 k-points) on 32 vCPUs (Intel Xeon), summing to 15 min.", "r²SCAN+SOC single point with band energies, 6 runs (24 atoms, 36 k-points): from 3.1 min (bands at 75 k-points) to 6.7 min (bands at 76 k-points) on 16 vCPUs (Intel Xeon), summing to 30 min.", "BoltzTraP2, band interpolation and Boltzmann transport, 3 runs (24 atoms, 9 bands): from 13 s (462 irreducible k-points) to 15 s (741 irreducible k-points) on 4 vCPUs (Intel Xeon), summing to 42 s.", "Together these used 19 vCPU-hours."]}}